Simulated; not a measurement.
{"what": "Modifying a surface, as before an etch: added HCl, on Si(100)-(2×1), with one H on each dimer atom", "coverage": "2 HCl molecules in the cell, which is 1.7 per nm², or 1/4 for each (1×1) cell of the unreconstructed face", "series": "The coverage changes, through 1, 2, 3, 4 and 6 in the cell.", "method": "Plane-wave PAW DFT in our DFT code, with a smooth cutoff centred on 570 eV, a Γ-centred 3×3 mesh, a dipole correction, and Gaussian smearing of 0.02 eV, extrapolated to zero. Slabs and gases were relaxed in r²SCAN+rVV10. RPBE, rev-vdW-DF2 and HSE06 are single points on the r²SCAN+rVV10 structures and lattice, and of those only rev-vdW-DF2 has dispersion. The cell keeps the untreated lattice, so a modified layer can be strained. Energies have no zero-point, thermal or spin–orbit terms, and none is a barrier. Each slab's energy had a search for lower electronic states, spin-polarised ones included (a lighter one in HSE06). Each gas is the lowest of a few shapes, in each functional's own lowest spin, which needn't be the measured ground state.", "starting_surface": "H₂₄Si₅₆, over 118.2 Å². The slab was cut from the bulk crystal, with 7 atomic layers and an H-capped back. The lowest 2 layers and their H are held. This is the flat monohydride, whereas a wafer that was last cleaned in HF is rougher and richer in H.", "search": "Basin hopping with short anneals, on the learned potentials PET-MAD-XS and PET-MAD-S (1.6), which have no spin, tried 4,547 structures, with the added atoms on the surface, in its bonds and beneath it. From the lowest, 400 more were tried on another learned potential. The lowest structures on like materials and with other added elements were also tried here, first on a learned potential. The surface's own atoms could move, but none was added or lost. A structure didn't count if a molecule had come off (but for a hydride that hydrogen bonds hold), if two like added atoms had bonded, if one lay among the held atoms, or if it stood over 6 Å above the starting top. DFT calculated 20 of them and relaxed 18, with PET-MAD-S choosing the optimiser's steps. The lowest in this cell needn't be the real surface's form, nor one that it can reach.", "known_errors": "This kind's check against measurements passed for structures, and missed for energies and levels. In r²SCAN+rVV10, 25 bond lengths of adatoms on metals, Si and Ge were off by a mean 1.3% (0.03 Å), and the commonest site was right in all 30 layers, though for I on Ni(100) the lowest structure was a rebuilt one, and not the measured overlayer. It overbound H, O, Cl and I on metals by a mean 12% of the bond to the free atom (0.41 eV in 14 cases, against a mark of 8%), and by 28% in the four with a halogen. On those 14, rev-vdW-DF2 erred by 12% and RPBE by 5%. They take the lowest calculated coverage, which can be below the measured one. In r²SCAN+rVV10, eight changes of a work function, ionisation energy or electron affinity were off by a mean 38% (0.51 eV, against a mark of 25%), and 11 of 12 measured signs were right. The largest error was 87% (2.6 eV), for O on diamond, where the search found a rebuilt layer that the real surface needn't have. No binding energy was checked on a semiconductor. Against nine measured enthalpies of reactions among main-group gases, the bare electronic energies were off by a mean 2% (0.16 eV) in r²SCAN+rVV10, 8% in RPBE, 5% in rev-vdW-DF2 and 2% in HSE06. Against four of tungsten's fluorides, which also lack spin–orbit coupling, r²SCAN+rVV10 overbound by a mean 7% (0.9 eV). Removal energies haven't been checked against measurements, and aren't etch rates. They can jump by several eV between coverages, with how well the hole heals. Of about 1,600 whose remaining atoms another calculation also reached, a fifth were over 10% lower with the rest in its lowest known form. RPBE's removal energies can be far below the others'. In one test each on Si, TiN and HfO₂, relaxing the slabs in RPBE at its own volume raised them by 1, 5 and 19% (up to 0.65 eV), which closed under a fifth of that difference. A second search, twice as hard and from another seed, ended over 0.05 eV a cell above or below the first in 3 of 78 plain overlayers, and in 33 of 76 rebuilt layers. Those 33 differed by a median 3% of the mean reaction energy (0.04 eV), and four by over 10%. On the same structures and one k-point, VASP differed from our DFT code by a mean 0.7% in both 173 reaction energies (0.01 eV) and 100 removal energies (0.03 eV). Lower structures can still have been missed. A rebuilt layer's shift of levels depends on the structure that its search ended in, which all the methods share. In 76 such layers a second search moved it by a mean 22% (0.24 eV) in r²SCAN+rVV10, and by up to 2 eV, with a change of sign. It moved 78 plain overlayers' shifts by a mean 4%, and seven of those by 0.05 to 0.5 eV.", "lowest_structure_in_r²SCAN+rVV10": "Back bonds broken in the cell: 2. Added atoms that lie beneath a neighbour: 0. Still whole: 0 of the 2 HCl.", "reaction_energies_eV (negative is downhill)": [{"reaction": "HCl(g) → HCl(surface, split or whole)", "mean_from_the_starting_surface": {"r²SCAN+rVV10": -1.07, "RPBE": -0.53, "rev-vdW-DF2": -1.02, "HSE06": -0.77}, "methods_on_its_sign": "they agree", "mean_from_1_to_2_in_the_cell": {"r²SCAN+rVV10": -1.08, "RPBE": -0.5, "rev-vdW-DF2": -1.03, "HSE06": -0.77}}], "taking_off_an_atom": {"about": "The energy to take one atom of the surface into the gas, alone or with ligands from within 5 Å. PET-MAD-S ranked up to 12 unlike atoms that have enough within that reach, mostly with only their own and the nearest others, and DFT relaxed what the easiest of those left behind. That had no further search, so each value is an upper bound on its reaction's energy in this cell. A lone atom was taken from a modified site. Bonds and moves are net changes, since a like atom can drop into the hole. Only these products were tried.", "from_this_surface": [{"leaves_as": "SiH₂(g)", "its_unpaired_electrons_in_r²SCAN+rVV10": 0, "energy_eV": {"r²SCAN+rVV10": 4.83, "RPBE": 3.78, "rev-vdW-DF2": 4.34, "HSE06": 4.57}, "methods_on_the_sign": "they agree", "bonds_cut": {"Si–Si": 2}, "its_ligands": "It had 2 of its 2 ligands already.", "atoms_tried": 12, "largest_move_of_the_rest_Å": 0.48}, {"leaves_as": "SiCl₂(g)", "its_unpaired_electrons_in_r²SCAN+rVV10": 0, "energy_eV": {"r²SCAN+rVV10": 5.25, "RPBE": 3.85, "rev-vdW-DF2": 4.58, "HSE06": 4.91}, "methods_on_the_sign": "they agree", "bonds_cut": {"Si–Si": 3, "Si–Cl": 1}, "net_bonds_gained_by_the_rest": {"Si–H": 1}, "its_ligands": "It had 1 of its 2 ligands, and took 1 from other atoms.", "atoms_tried": 1, "largest_move_of_the_rest_Å": 0.95, "with_the_rest_in_its_lowest_known_form": {"about": "Another calculation reached a lower structure of the remaining atoms, by taking SiF₂ off the surface with added HF (2 in the cell). Getting there from this one may take several hops, which weren't calculated.", "energy_eV": {"r²SCAN+rVV10": 3.72, "RPBE": 2.42, "rev-vdW-DF2": 3.25, "HSE06": 3.32}}}], "from_the_starting_surface": [{"leaves_as": "SiH(g)", "its_unpaired_electrons_in_r²SCAN+rVV10": 1, "energy_eV": {"r²SCAN+rVV10": 6.92, "RPBE": 6.04, "rev-vdW-DF2": 6.48, "HSE06": 6.86}, "methods_on_the_sign": "they agree", "bonds_cut": {"Si–Si": 3}, "its_ligands": "It had 1 of its 1 ligand already.", "atoms_tried": 3, "largest_move_of_the_rest_Å": 1.04, "with_the_rest_in_its_lowest_known_form": {"about": "Another calculation reached a lower structure of the remaining atoms, by taking SiI off the surface with H replaced by I (1 in the cell). Getting there from this one may take several hops, which weren't calculated.", "energy_eV": {"r²SCAN+rVV10": 6.76, "RPBE": 5.9, "rev-vdW-DF2": 6.31, "HSE06": 6.73}}}]}, "the_modified_layer": {"about": "All in r²SCAN+rVV10, as means over each group. For the surface's own atoms, two numbers are the values before and after the modification. Bonds are judged by distance. A back bond joins two of the starting surface's atoms, other than H and terminal groups, and counts as broken once it's 25% longer or another atom has gone into it. ICOHP (more negative for a stronger covalent bond, and not a bond energy) and the bond order ICOBI come from our DFT code's own, still provisional projection, and compare only between bonds of the same elements. Bader's charges are left out where their basins are in doubt. Löwdin's depend on the projection, and show only trends.", "added_atoms": [{"atoms": "2 Cl, bonded to 1 Si", "height_over_those_Å": 1.99, "Bader_charge_e": -0.77, "Löwdin_charge_e": -0.23, "Cl–Si": {"length_Å": 2.077, "ICOHP_eV": -6.96, "ICOBI": 0.88}}, {"atoms": "2 H, bonded to 1 Si", "height_over_those_Å": 0.58, "Bader_charge_e": -0.67, "Löwdin_charge_e": -0.06, "H–Si": {"length_Å": 1.492, "ICOHP_eV": -6.02, "ICOBI": 0.94}}], "lowest_and_highest_added_atom_over_the_starting_top_Å": [-0.68, 0.57], "mean_distance_to_the_nearest_like_added_atom_Å": {"H": 6.92, "Cl": 3.59}, "the_surface's_atoms": [{"atoms": "2 Si, bonded to 1 Cl of the added atoms", "rise_Å": -0.03, "Bader_charge_e": [0.68, 0.65], "change_of_Löwdin_charge_e": 0.21, "back_bonds_an_atom": {"before": 3.0, "kept": 3.0}, "kept_back_bonds": {"to": "Si", "length_Å": [2.373, 2.378], "ICOHP_eV": [-5.35, -5.32], "ICOBI": [0.934, 0.881]}}, {"atoms": "2 Si, bonded to 1 H of the added atoms", "rise_Å": 0.14, "Bader_charge_e": [0.68, 1.39], "change_of_Löwdin_charge_e": 0.13, "back_bonds_an_atom": {"before": 3.0, "kept": 2.0, "broken": 1.0}, "kept_back_bonds": {"to": "Si", "length_Å": [2.356, 2.349], "ICOHP_eV": [-5.49, -5.53], "ICOBI": [0.941, 0.951]}}], "broken_back_bonds_in_the_cell": 2}, "levels_eV": {"about": "The edges are the highest filled and lowest empty levels on the mesh, from the vacuum over the top face. The whole slab's are often states of its untreated back. They are a thin slab's, which may be surface states, and aren't the bulk's ionisation energy or electron affinity.", "edges": {"r²SCAN+rVV10": {"before": {"whole_slab": [-5.22, -3.77]}, "after": {"whole_slab": [-5.59, -4.11]}}, "HSE06": {"before": {"whole_slab": [-5.46, -3.59]}, "after": {"whole_slab": [-5.87, -3.95]}}}, "rise_of_the_vacuum_level_over_the_held_atoms'_potential": {"r²SCAN+rVV10": 0.38, "RPBE": 0.36, "rev-vdW-DF2": 0.36, "HSE06": 0.41}}, "other_structures": {"others_that_r²SCAN+rVV10_relaxed_to_within_0.01_to_0.2_eV_a_cell": 9}, "structure": {"about": "Relaxed in r²SCAN+rVV10, in Cartesian Å, and without its 51 deepest atoms.", "cell": [[10.872, 0.0, 0.0], [0.0, 10.872, 0.0], [0.0, 0.0, 30.0]], "added": ["Cl 5.35 2.82 12.91", "Cl 2.82 5.36 12.91", "H 9.81 3.83 11.67", "H 3.83 9.81 11.66"], "others": ["H 5.57 8.00 12.35", "H 8.00 5.57 12.35", "H 2.15 0.56 12.21", "H 0.57 2.14 12.21", "H 8.73 10.31 12.20", "H 10.29 8.75 12.19", "H 1.03 7.05 11.65", "H 7.04 1.04 11.63", "Si 10.76 2.84 11.08", "Si 2.84 10.76 11.08", "Si 0.09 8.04 11.06", "Si 8.04 0.10 11.06", "Si 5.94 7.65 10.95", "Si 7.65 5.94 10.95", "Si 4.93 3.22 10.91", "Si 3.22 4.93 10.91", "Si 9.51 1.37 9.75", "Si 1.37 9.51 9.75", "Si 4.04 1.39 9.73", "Si 1.39 4.04 9.73", "Si 6.83 9.46 9.73", "Si 9.46 6.83 9.73", "Si 6.74 4.15 9.72", "Si 4.15 6.74 9.72", "Si 5.44 10.86 8.42", "Si 10.86 5.44 8.42", "Si 8.14 2.74 8.42", "Si 2.74 8.14 8.42", "Si 0.00 0.00 8.39"]}, "run_times": ["r²SCAN+rVV10 relaxation of the starting surface in our DFT code, with other functionals' single points (80 atoms): 309 s on 16 vCPUs (AMD EPYC).", "r²SCAN+rVV10 relaxations of a gas in our DFT code, with other functionals' single points, 4 runs (2 to 3 atoms): 274 to 682 s each on 8 vCPUs (AMD EPYC).", "relaxations with the treatment undone, on the learned potential PET-MAD-S (1.6): 27 s on 16 vCPUs (AMD EPYC).", "r²SCAN+rVV10 relaxations of the surfaces that products leave behind, in our DFT code, with other functionals' single points, 2 runs (78 to 81 atoms): 731 to 1,431 s each on 16 vCPUs (AMD EPYC).", "HSE06 single points in our DFT code, from r²SCAN+rVV10's states (80 atoms): 49 s on one H200.", "a look for atoms to remove, on the learned potential PET-MAD-S (1.6), 2 runs: 27 to 103 s each on 16 vCPUs (AMD EPYC, AMD EPYC 9755).", "basin hopping on the learned potentials PET-MAD-XS and PET-MAD-S (1.6), 2 runs (84 atoms): 660 to 935 s each on 16 vCPUs (AMD EPYC).", "random changes to structures, with no calculation, 2 runs: 5 s each on 4 vCPUs (AMD EPYC).", "relaxations with a learned potential, and not DFT, 4 runs (84 atoms): 1 to 18 s each on one shared H100.", "r²SCAN+rVV10 relaxations of a coverage's candidates in our DFT code, with other functionals' single points (84 atoms): 1,575 s on 16 vCPUs (AMD EPYC).", "HSE06 single points in our DFT code, from r²SCAN+rVV10's states (84 atoms): 71 s on one H100."]}